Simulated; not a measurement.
{"reaction": "Ge(NMe2)3(OH) → Ge(NMe2)3 + OH", "what": "Loss of OH from tris(dimethylamino)(hydroxy)germane as a radical, in the gas", "ligands": {"NMe2": "dimethylamido", "OH": "hydroxo"}, "about": "Each species is calculated as one uncharged molecule in vacuum, in its lowest form found, whatever its form in a real solid, liquid or vapour. Molecules are chosen to fill series, and some have never been made.", "series": ["Loss of OH from M(NMe2)3(OH) as a radical, in the gas", "Loss of X from Ge(NMe2)3X as a radical, in the gas", "Loss of OH from Ge(OH)Z3 as a radical, in the gas", "Loss of OH from Ge(OH)ₙ(NMe2)₄₋ₙ as a radical, in the gas"], "method": {"program": "The DFT code, in Gaussian basis sets, with all electrons and scalar relativity (X2C).", "structures": "Shapes, conformers and spins were searched with the learned potential OrbMol-v2. The lowest few of each spin were then relaxed in PBE0-D3(BJ), which also gave the harmonic vibrations. That used x2c-TZVPPall on C and H, and the energies' basis on other atoms.", "energies": "Single points on those structures, each with a search for lower electronic states, in x2c-TZVPPall (quadruple zeta from K on) with added diffuse functions, and with no counterpoise correction. Open shells are unrestricted, and so is a singlet where that lowers it. Each species has the spin that is lowest in ωB97M-V, which is the main method. ωB97M(2) is a double hybrid.", "CCSD(T)": "On restricted Hartree–Fock orbitals, in x2c-TZVPPall, plus MP2's change on going to x2c-QZVPPall with added diffuse functions. Hf to Hg instead have cc-pwCVTZ-PP and cc-pwCVQZ-PP, with core potentials. The valence is correlated, with any shells just under it, and the rest is frozen. It isn't extrapolated to a complete basis.", "thermal_terms": "An ideal gas at 1 bar, of rigid rotors with PBE0-D3(BJ)'s unscaled harmonic vibrations. The entropy of modes under about 100 cm⁻¹ is damped by Grimme's formula. Only one conformer counts, so entropies and free energies of floppy molecules are rough. All the methods share these terms, and the spin–orbit shift.", "charges_and_bond_orders": "Intrinsic charges and spin populations come from the DFT code's own form of intrinsic atomic orbitals, and bond orders are Wiberg–Mayer indices in similar orbitals.", "spin_orbit_coupling": "Only degenerate radicals' first-order lowering is counted, from their PBE0 orbitals, or for a free atom from the DFT code's built-in PBE atom."}, "check_against_measurements": "This reaction counts as unchecked, as the check had too few cases like it. On 36 measured main-group bond enthalpies (nearly all to H, halogens or alkyls, and none of them to Ga or In), ωB97M-V is off by a mean of 10 kJ/mol (3.1%), and passes the marks that were set beforehand.", "check_of_the_search": "Of 139 random reactions that were searched again, with 2.5 times the effort and other random starts, 0 of 263 species and 2 of 32 saddles came out over 4 kJ/mol lower. The largest fall in a barrier was 41 kJ/mol (13%). The reaction enthalpies moved by a mean of 0.1 kJ/mol (0.04%). That leaves out 1 whose repeat hadn't ended.", "products_less_reactants": {"enthalpy_at_298_K_kJ_per_mol": {"ωB97M-V": 428.3, "PBE0-D3(BJ)": 409.1, "r²SCAN-D4": 396.9, "ωB97M(2)": 435.3, "CCSD(T)": 435.3}, "agreement": "The 5 values agree on its sign. They span 38 kJ/mol, or 9% of ωB97M-V's.", "its_parts_kJ_per_mol": {"ωB97M-V electronic energy": 442.1, "spin–orbit shift": -0.8, "PBE0-D3(BJ) zero-point energy": -17.7, "heating to 298 K": 4.7}, "PBE0-D3(BJ)_entropy_at_298_K_J_per_mol_K": 151, "ωB97M-V_Gibbs_energy_at_1_bar_kJ_per_mol": {"298 K": 383, "500 K": 352, "700 K": 321}, "D3(BJ)_dispersion's_part_of_PBE0's_value_kJ_per_mol": 8.0}, "the_broken_bond_in_PBE0-D3(BJ)": {"ligand": "OH", "distances_Å": {"Ge–O": 1.78}, "bond_order": 0.76, "relaxed_force_constant_N_per_m": 365, "ligand's_intrinsic_charge_e": -0.44, "ligand's_Bader_charge_e": -0.65, "electronic_energy_to_part_the_unrelaxed_fragments_kJ_per_mol": 446, "their_relaxation_afterwards_kJ_per_mol": {"the rest": -23, "the ligand": 0}}, "ceilings_on_the_rate": {"method": "A rough ceiling, as no path was searched: the equilibrium constant, times the rate at which the two products would rejoin if every collision of hard spheres 5 Å across did so, and at most kT/h. A barrier to rejoining, a change of spin or the need to line up makes the real rate lower, perhaps by powers of ten. It's the forward rate alone, in the high-pressure limit, so a small molecule at a reactor's pressure can be far slower, and a surface far faster. The rates aren't checked against measurements, and an error of 10 kJ/mol changes one 8-fold at 300 °C. The methods share their entropies, whose error can be tenfold too, and isn't in the spread.", "200 °C": {"log10_of_the_rate_per_s": {"ωB97M-V": -29.3, "PBE0-D3(BJ)": -27.2, "r²SCAN-D4": -25.9, "ωB97M(2)": -30.1, "CCSD(T)": -30.1}, "spread_across_methods_in_powers_of_ten": 4.2, "in_ωB97M-V": {"set_by": "the products' parting", "ΔH_kJ_per_mol": 428, "log10_of_the_prefactor_of_exp(−ΔH/RT)_per_s": 17.9}}, "300 °C": {"log10_of_the_rate_per_s": {"ωB97M-V": -21.1, "PBE0-D3(BJ)": -19.3, "r²SCAN-D4": -18.2, "ωB97M(2)": -21.7, "CCSD(T)": -21.7}, "spread_across_methods_in_powers_of_ten": 3.5, "in_ωB97M-V": {"set_by": "the products' parting", "ΔH_kJ_per_mol": 428, "log10_of_the_prefactor_of_exp(−ΔH/RT)_per_s": 17.9}}, "400 °C": {"log10_of_the_rate_per_s": {"ωB97M-V": -15.3, "PBE0-D3(BJ)": -13.8, "r²SCAN-D4": -12.9, "ωB97M(2)": -15.9, "CCSD(T)": -15.9}, "spread_across_methods_in_powers_of_ten": 3.0, "in_ωB97M-V": {"set_by": "the products' parting", "ΔH_kJ_per_mol": 427, "log10_of_the_prefactor_of_exp(−ΔH/RT)_per_s": 17.9}}}, "species": [{"species": "Ge(NMe2)3(OH)", "name": "tris(dimethylamino)(hydroxy)germane", "formula": "C6H19GeN3O", "spin": "singlet", "starts_relaxed": {"by the learned potential": 32, "by DFT, until clearly higher": 2}, "in_PBE0-D3(BJ)": {"bonds_to_the_centre": [{"ligand": "NMe2", "count": 1, "distances_Å": {"Ge–N": 1.829}, "bond_order": 0.81, "relaxed_force_constant_N_per_m": 315, "ligand's_intrinsic_charge_e": -0.33}, {"ligand": "NMe2", "count": 2, "distances_Å": {"Ge–N": 1.812}, "bond_order": 0.86, "relaxed_force_constant_N_per_m": 340, "ligand's_intrinsic_charge_e": -0.31}, {"ligand": "OH", "count": 1, "distances_Å": {"Ge–O": 1.78}, "bond_order": 0.76, "relaxed_force_constant_N_per_m": 365, "ligand's_intrinsic_charge_e": -0.44}], "angles_degrees": {"N–Ge–N": [105, 107, 120], "N–Ge–O": [102, 106, 117]}, "centre's_charge_e": {"intrinsic": 1.4, "Bader": 2.27}, "dipole_moment_D": 1.24, "highest_filled_level_eV": -5.87, "orbital_gap_eV": 5.57, "zero_point_energy_kJ_per_mol": 685.1, "entropy_at_298_K_J_per_mol_K": 540, "strongest_harmonic_infrared_bands_[cm⁻¹,km/mol]": [[999, 321], [1243, 162], [2967, 424], [2973, 156], [3026, 306]], "atoms_Å": "Ge 0.000 0.000 0.000; C -0.768 -2.543 0.952; N -1.195 -1.184 0.717; C -2.102 -0.703 1.732; H -0.302 -2.678 1.940; H -0.046 -2.854 0.195; H -1.625 -3.225 0.901; H -3.026 -1.294 1.727; H -2.369 0.337 1.545; H -1.679 -0.768 2.747; C 1.862 -0.298 -2.095; N 0.691 -0.839 -1.450; C -0.179 -1.557 -2.348; H 2.486 -1.107 -2.492; H 1.608 0.365 -2.936; H 2.456 0.274 -1.383; H 0.334 -2.435 -2.760; H -1.071 -1.902 -1.824; H -0.502 -0.940 -3.201; C 2.311 -0.414 1.506; N 1.407 0.584 0.990; C 1.252 1.724 1.861; H 1.998 -0.817 2.481; H 3.313 0.013 1.636; H 2.397 -1.250 0.808; H 0.553 2.439 1.428; H 2.217 2.228 1.991; H 0.889 1.449 2.863; O -0.909 1.501 -0.297; H -1.681 1.344 -0.843"}}, {"species": "Ge(NMe2)3", "name": "tris(dimethylamido)germanium", "formula": "C6H18GeN3", "spin": "doublet", "⟨S²⟩_in_ωB97M-V": 0.757, "starts_relaxed": {"by the learned potential": 32, "by DFT, until clearly higher": 1}, "in_PBE0-D3(BJ)": {"bonds_to_the_centre": [{"ligand": "NMe2", "count": 3, "distances_Å": {"Ge–N": 1.858}, "bond_order": 0.9, "relaxed_force_constant_N_per_m": 247, "ligand's_intrinsic_charge_e": -0.27}], "angles_degrees": {"N–Ge–N": [105]}, "centre's_charge_e": {"intrinsic": 0.8, "Bader": 1.46}, "centre's_intrinsic_spin_population": 0.47, "dipole_moment_D": 0.06, "highest_filled_level_eV": -4.84, "orbital_gap_eV": 2.62, "zero_point_energy_kJ_per_mol": 644.9, "entropy_at_298_K_J_per_mol_K": 507, "strongest_harmonic_infrared_bands_[cm⁻¹,km/mol]": [[984, 304], [1237, 130], [2961, 371], [2970, 409], [3021, 236]], "atoms_Å": "Ge 0.000 0.000 0.000; C 1.467 -2.336 -0.831; N 0.511 -1.324 -1.198; C 0.576 -0.965 -2.593; H 2.510 -2.037 -1.021; H 1.364 -2.580 0.226; H 1.283 -3.248 -1.414; H -0.145 -0.178 -2.822; H 0.332 -1.833 -3.218; H 1.570 -0.608 -2.901; C -0.430 -0.677 2.765; N 0.504 -0.639 1.670; C 1.859 -0.383 2.091; H -0.461 0.261 3.341; H -0.145 -1.473 3.465; H -1.431 -0.890 2.394; H 2.211 -1.192 2.743; H 2.529 -0.337 1.229; H 1.967 0.559 2.649; C -2.592 -0.682 -1.055; N -1.858 -0.044 0.007; C -2.542 1.098 0.559; H -2.039 -1.545 -1.424; H -2.801 -0.011 -1.902; H -3.561 -1.031 -0.676; H -1.939 1.569 1.339; H -3.490 0.787 1.014; H -2.775 1.867 -0.192"}}, {"species": "OH", "name": "hydroxyl radical", "formula": "HO", "smiles": "[OH]", "spin": "doublet", "⟨S²⟩_in_ωB97M-V": 0.753}], "run_times": ["search over shapes, conformers and spins, with the learned potential OrbMol-v2, 3 runs (2 to 30 atoms): 14 to 389 s each on 4 vCPUs (AMD EPYC, Intel Xeon).", "PBE0-D3(BJ) relaxations and vibrations, in the DFT code, 2 runs (28 to 30 atoms): 199 to 280 s each on 16 vCPUs (AMD EPYC).", "single points in four functionals, with PBE0's charges and bond orders, in the DFT code, 2 runs (28 to 30 atoms): 60 to 106 s each on 16 vCPUs (AMD EPYC).", "PBE0-D3(BJ) relaxations and vibrations, in the DFT code (2 atoms): 5 s on 4 vCPUs (AMD EPYC).", "single points in four functionals, with PBE0's charges and bond orders, in the DFT code (2 atoms): 8 s on 4 vCPUs (AMD EPYC).", "CCSD(T) in a triple-zeta basis, and MP2 in a quadruple-zeta one, in the DFT code, 2 runs (28 to 30 atoms): 47 to 80 s each on one H200.", "CCSD(T) in a triple-zeta basis, and MP2 in a quadruple-zeta one, in the DFT code (2 atoms): 3 s on 4 vCPUs (AMD EPYC).", "PBE0-D3(BJ) single points of the two unrelaxed fragments, in the DFT code (28 atoms): 19 s on 8 vCPUs (AMD EPYC)."]}